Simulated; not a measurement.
{"series": "ZnO with n Sr on cation sites, in a cell of 48 formula units, stress-free", "what_changes": "the number n", "about": "These values are gathered from the members' own records, and the series may have further members that aren't given here. A pair of members is compared in the methods that have both. The methods disagree on it if two put it in opposite orders, each by more than any stated margin, and it's otherwise too close to tell if one is within that margin. Signs are counted likewise. A percentage is null where the mean size is within the margin. Agreement between methods doesn't show that they're right.", "quantities": [{"quantity": "the rock salt phase's energy over the wurtzite phase's, in meV per formula unit", "methods_and_checks": ["DFT, from structures that the learned potential PET-MAD proposed. Each semilocal functional has its own relaxations, and any other method is a single point on those of r²SCAN+rVV10. Rock salt's cations are always quasi-random. The nearest checks against measurements follow, for r²SCAN+rVV10. The dopant's share past which rock salt is lower than wurtzite, against where it first appears in films: 33% off on 4 values (mark 25%). This missed our marks. It's 49% against 35 to 40% in AlScN, 37% against 58% in ZnMgO, and 19% against 30% in AlCrN."], "members": [{"member": "n = 0 (Zn48O48)", "r²SCAN+rVV10": 151.7, "r²SCAN": 205.9, "PBEsol": 224.2, "LDA": 216.7, "HSE06": 263.4, "RPA@r²SCAN": 161.8}, {"member": "n = 2 (Zn46Sr2O48)", "r²SCAN+rVV10": 159.9, "r²SCAN": 212.7, "PBEsol": 223.1, "LDA": 215.4, "HSE06": 268.3}, {"member": "n = 4 (Zn44Sr4O48)", "r²SCAN+rVV10": 150.5, "r²SCAN": 199.0, "PBEsol": 205.7, "LDA": 197.3, "HSE06": 254.6}, {"member": "n = 8 (Zn40Sr8O48)", "r²SCAN+rVV10": 132.6, "r²SCAN": 171.9, "PBEsol": 173.0, "LDA": 164.8, "HSE06": 223.5}, {"member": "n = 12 (Zn36Sr12O48)", "r²SCAN+rVV10": 124.2, "r²SCAN": 161.9, "PBEsol": 160.3, "LDA": 149.3, "HSE06": 205.5}, {"member": "n = 16 (Zn32Sr16O48)", "note": "No value, as the rock salt phase distorted past our own limit of 0.40 Å rms."}, {"member": "n = 20 (Zn28Sr20O48)", "note": "No value, as the wurtzite phase stayed polar, but distorted past our own limit of 0.40 Å rms."}, {"member": "n = 24 (Zn24Sr24O48)", "note": "No value, as the wurtzite phase stayed polar, but distorted past our own limit of 0.40 Å rms."}], "agreement": {"margin": 2.0, "all methods": {"on_each_member's_sign": {"agree": 5, "disagree": 0}, "on_each_pair's_order": {"agree": 8, "disagree": 0, "too_close_to_tell": 2}}, "r²SCAN against r²SCAN+rVV10": {"on_each_member's_sign": {"agree": 5, "disagree": 0}, "on_each_pair's_order": {"agree": 9, "disagree": 0, "too_close_to_tell": 1}, "mean_difference": 46.5, "mean_absolute_difference_as_percent_of_the_mean_size": 32.3, "mean_absolute_difference_in_changes_between_members_as_percent_of_their_mean_size": 51.4}, "PBEsol against r²SCAN+rVV10": {"on_each_member's_sign": {"agree": 5, "disagree": 0}, "on_each_pair's_order": {"agree": 8, "disagree": 0, "too_close_to_tell": 2}, "mean_difference": 53.5, "mean_absolute_difference_as_percent_of_the_mean_size": 37.2, "mean_absolute_difference_in_changes_between_members_as_percent_of_their_mean_size": 105.6}, "LDA against r²SCAN+rVV10": {"on_each_member's_sign": {"agree": 5, "disagree": 0}, "on_each_pair's_order": {"agree": 8, "disagree": 0, "too_close_to_tell": 2}, "mean_difference": 44.9, "mean_absolute_difference_as_percent_of_the_mean_size": 31.2, "mean_absolute_difference_in_changes_between_members_as_percent_of_their_mean_size": 113.9}, "HSE06 against r²SCAN+rVV10": {"on_each_member's_sign": {"agree": 5, "disagree": 0}, "on_each_pair's_order": {"agree": 9, "disagree": 0, "too_close_to_tell": 1}, "mean_difference": 99.3, "mean_absolute_difference_as_percent_of_the_mean_size": 69.0, "mean_absolute_difference_in_changes_between_members_as_percent_of_their_mean_size": 86.5}}}, {"quantity": "the wurtzite phase's gap, in eV", "methods_and_checks": ["DFT, from structures that the learned potential PET-MAD proposed. Each semilocal functional has its own relaxations, and any other method is a single point on those of r²SCAN+rVV10. The gap counts a defect's level. The nearest checks against measurements follow. The HSE06 gap, against AlScN, AlBN, AlYN and ZnMgO films: 12% off on 13 values (mark 10%); the changes are 39% off; 7 of 8 go the right way. This missed our marks."], "members": [{"member": "n = 0 (Zn48O48)", "r²SCAN+rVV10": 1.21, "r²SCAN": 1.26, "PBEsol": 0.72, "LDA": 0.81, "HSE06": 2.57, "G₀W₀@r²SCAN": 3.09}, {"member": "n = 2 (Zn46Sr2O48)", "r²SCAN+rVV10": 1.31, "r²SCAN": 1.35, "PBEsol": 0.83, "LDA": 0.91, "HSE06": 2.64}, {"member": "n = 4 (Zn44Sr4O48)", "r²SCAN+rVV10": 1.39, "r²SCAN": 1.44, "PBEsol": 0.92, "LDA": 1.0, "HSE06": 2.71}, {"member": "n = 8 (Zn40Sr8O48)", "r²SCAN+rVV10": 1.57, "r²SCAN": 1.61, "PBEsol": 1.11, "LDA": 1.19, "HSE06": 2.85}, {"member": "n = 12 (Zn36Sr12O48)", "r²SCAN+rVV10": 1.74, "r²SCAN": 1.78, "PBEsol": 1.29, "LDA": 1.36, "HSE06": 2.98}, {"member": "n = 16 (Zn32Sr16O48)", "note": "The wurtzite phase isn't kept in r²SCAN and PBEsol.", "r²SCAN+rVV10": 1.89, "LDA": 1.51, "HSE06": 3.1}, {"member": "n = 20 (Zn28Sr20O48)", "note": "No value, as the wurtzite phase stayed polar, but distorted past our own limit of 0.40 Å rms."}, {"member": "n = 24 (Zn24Sr24O48)", "note": "No value, as the wurtzite phase stayed polar, but distorted past our own limit of 0.40 Å rms."}], "agreement": {"margin": 0.03, "all methods": {"on_each_member's_sign": {"agree": 6, "disagree": 0}, "on_each_pair's_order": {"agree": 15, "disagree": 0}}, "LDA against r²SCAN+rVV10": {"on_each_member's_sign": {"agree": 6, "disagree": 0}, "on_each_pair's_order": {"agree": 15, "disagree": 0}, "mean_difference": -0.388, "mean_absolute_difference_as_percent_of_the_mean_size": 25.6, "mean_absolute_difference_in_changes_between_members_as_percent_of_their_mean_size": 3.5}, "HSE06 against r²SCAN+rVV10": {"on_each_member's_sign": {"agree": 6, "disagree": 0}, "on_each_pair's_order": {"agree": 15, "disagree": 0}, "mean_difference": 1.29, "mean_absolute_difference_as_percent_of_the_mean_size": 85.0, "mean_absolute_difference_in_changes_between_members_as_percent_of_their_mean_size": 21.8}, "r²SCAN against r²SCAN+rVV10": {"on_each_member's_sign": {"agree": 5, "disagree": 0}, "on_each_pair's_order": {"agree": 10, "disagree": 0}, "mean_difference": 0.044, "mean_absolute_difference_as_percent_of_the_mean_size": 3.0, "mean_absolute_difference_in_changes_between_members_as_percent_of_their_mean_size": 2.3}, "PBEsol against r²SCAN+rVV10": {"on_each_member's_sign": {"agree": 5, "disagree": 0}, "on_each_pair's_order": {"agree": 10, "disagree": 0}, "mean_difference": -0.47, "mean_absolute_difference_as_percent_of_the_mean_size": 32.5, "mean_absolute_difference_in_changes_between_members_as_percent_of_their_mean_size": 7.6}}}, {"quantity": "the barrier to uniform reversal by the layered hexagonal structure, in meV per formula unit", "methods_and_checks": ["DFT, from structures that the learned potential PET-MAD proposed. Each semilocal functional has its own relaxations, and any other method is a single point on those of r²SCAN+rVV10. A barrier is its top over the starting state, so it leaves out the larger climb from any lower structure on the way. Barriers have no measured values. The nearest checks against measurements follow, for r²SCAN+rVV10. The steepest slope of a uniform reversal's energy against its polarisation, in stress-free cells, against alloy films' coercive fields: 4.0 times as large on 9 values (mark 50%). This missed our marks. In clamped AlScN it's 6 times. Films switch by nuclei and moving walls. That slope's relative changes, against those of coercive fields: the changes are 39% off; 12 of 14 go the right way. This met our marks."], "members": [{"member": "n = 0 (Zn48O48)", "r²SCAN+rVV10": 107.6, "r²SCAN": 118.8, "PBEsol": 121.7, "LDA": 124.4, "HSE06": 131.2, "RPA@r²SCAN": 106.7}, {"member": "n = 2 (Zn46Sr2O48)", "r²SCAN+rVV10": 116.2, "r²SCAN": 126.5, "PBEsol": 126.2, "LDA": 129.3, "HSE06": 137.6}, {"member": "n = 4 (Zn44Sr4O48)", "r²SCAN+rVV10": 118.3, "r²SCAN": 127.7, "PBEsol": 125.6, "LDA": 128.7, "HSE06": 137.6}, {"member": "n = 8 (Zn40Sr8O48)", "r²SCAN+rVV10": 128.6, "r²SCAN": 136.2, "PBEsol": 131.8, "LDA": 137.1, "HSE06": 147.9}, {"member": "n = 12 (Zn36Sr12O48)", "r²SCAN+rVV10": 139.4, "r²SCAN": 143.7, "PBEsol": 137.6, "LDA": 144.4, "HSE06": 149.5}, {"member": "n = 16 (Zn32Sr16O48)", "note": "The wurtzite phase isn't kept in r²SCAN and PBEsol.", "r²SCAN+rVV10": 119.8, "LDA": 124.8, "HSE06": 127.7}, {"member": "n = 20 (Zn28Sr20O48)", "note": "No value, as the wurtzite phase stayed polar, but distorted past our own limit of 0.40 Å rms."}, {"member": "n = 24 (Zn24Sr24O48)", "note": "No value, as the wurtzite phase stayed polar, but distorted past our own limit of 0.40 Å rms."}], "agreement": {"margin": 2.0, "all methods": {"on_each_member's_sign": {"agree": 6, "disagree": 0}, "on_each_pair's_order": {"agree": 10, "disagree": 2, "too_close_to_tell": 3}}, "LDA against r²SCAN+rVV10": {"on_each_member's_sign": {"agree": 6, "disagree": 0}, "on_each_pair's_order": {"agree": 11, "disagree": 1, "too_close_to_tell": 3}, "mean_difference": 9.8, "mean_absolute_difference_as_percent_of_the_mean_size": 8.1, "mean_absolute_difference_in_changes_between_members_as_percent_of_their_mean_size": 43.1}, "HSE06 against r²SCAN+rVV10": {"on_each_member's_sign": {"agree": 6, "disagree": 0}, "on_each_pair's_order": {"agree": 10, "disagree": 2, "too_close_to_tell": 3}, "mean_difference": 16.9, "mean_absolute_difference_as_percent_of_the_mean_size": 13.9, "mean_absolute_difference_in_changes_between_members_as_percent_of_their_mean_size": 56.9}, "r²SCAN against r²SCAN+rVV10": {"on_each_member's_sign": {"agree": 5, "disagree": 0}, "on_each_pair's_order": {"agree": 9, "disagree": 0, "too_close_to_tell": 1}, "mean_difference": 8.56, "mean_absolute_difference_as_percent_of_the_mean_size": 7.0, "mean_absolute_difference_in_changes_between_members_as_percent_of_their_mean_size": 21.7}, "PBEsol against r²SCAN+rVV10": {"on_each_member's_sign": {"agree": 5, "disagree": 0}, "on_each_pair's_order": {"agree": 9, "disagree": 0, "too_close_to_tell": 1}, "mean_difference": 6.56, "mean_absolute_difference_as_percent_of_the_mean_size": 6.0, "mean_absolute_difference_in_changes_between_members_as_percent_of_their_mean_size": 50.8}}}, {"quantity": "the barrier on the lowest free path found, in meV per formula unit", "methods_and_checks": ["DFT, from structures that the learned potential PET-MAD proposed. Each semilocal functional has its own relaxations, and any other method is a single point on those of r²SCAN+rVV10. A barrier is its top over the starting state, so it leaves out the larger climb from any lower structure on the way. On a free path the rows of atoms needn't reverse in step, so its barrier depends on the cell's size. The main method is r²SCAN+rVV10. The other methods have only the saddle that is highest in the main one. Barriers have no measured values. The nearest checks against measurements follow, for r²SCAN+rVV10. The steepest slope of a uniform reversal's energy against its polarisation, in stress-free cells, against alloy films' coercive fields: 4.0 times as large on 9 values (mark 50%). This missed our marks. In clamped AlScN it's 6 times. Films switch by nuclei and moving walls. That slope's relative changes, against those of coercive fields: the changes are 39% off; 12 of 14 go the right way. This met our marks."], "members": [{"member": "n = 0 (Zn48O48)", "r²SCAN+rVV10": 66.9, "r²SCAN": 61.9, "PBEsol": 59.8, "LDA": 67.2, "HSE06": 55.7}, {"member": "n = 2 (Zn46Sr2O48)", "r²SCAN+rVV10": 59.2, "r²SCAN": 54.3, "PBEsol": 52.5, "LDA": 59.3, "HSE06": 48.3}, {"member": "n = 4 (Zn44Sr4O48)", "r²SCAN+rVV10": 53.7, "r²SCAN": 49.3, "PBEsol": 47.8, "LDA": 54.2, "HSE06": 44.6}, {"member": "n = 8 (Zn40Sr8O48)", "r²SCAN+rVV10": 41.3, "r²SCAN": 35.6, "PBEsol": 35.7, "LDA": 42.2, "HSE06": 30.6}, {"member": "n = 12 (Zn36Sr12O48)", "r²SCAN+rVV10": 37.7, "r²SCAN": 32.7, "PBEsol": 32.9, "LDA": 38.5, "HSE06": 28.5}, {"member": "n = 16 (Zn32Sr16O48)", "note": "The wurtzite phase isn't kept in r²SCAN and PBEsol. Its own record lists a doubt. In PET-MAD the free path passes through a structure 14 meV per formula unit below both polar states. The barrier that is given counts from the start, and the climb out of that structure is larger. On the free path HSE06 has only a point at the r²SCAN+rVV10 top, and is much lower there. Its own top may lie elsewhere on that path and be higher.", "r²SCAN+rVV10": 10.1, "LDA": 10.1, "HSE06": 3.6}, {"member": "n = 20 (Zn28Sr20O48)", "note": "No value, as the wurtzite phase stayed polar, but distorted past our own limit of 0.40 Å rms."}, {"member": "n = 24 (Zn24Sr24O48)", "note": "No value, as the wurtzite phase stayed polar, but distorted past our own limit of 0.40 Å rms."}], "agreement": {"margin": 2.0, "all methods": {"on_each_member's_sign": {"agree": 6, "disagree": 0}, "on_each_pair's_order": {"agree": 15, "disagree": 0}}, "LDA against r²SCAN+rVV10": {"on_each_member's_sign": {"agree": 6, "disagree": 0}, "on_each_pair's_order": {"agree": 15, "disagree": 0}, "mean_difference": 0.433, "mean_absolute_difference_as_percent_of_the_mean_size": 1.0, "mean_absolute_difference_in_changes_between_members_as_percent_of_their_mean_size": 1.9}, "HSE06 against r²SCAN+rVV10": {"on_each_member's_sign": {"agree": 6, "disagree": 0}, "on_each_pair's_order": {"agree": 15, "disagree": 0}, "mean_difference": -9.6, "mean_absolute_difference_as_percent_of_the_mean_size": 21.4, "mean_absolute_difference_in_changes_between_members_as_percent_of_their_mean_size": 8.4}, "r²SCAN against r²SCAN+rVV10": {"on_each_member's_sign": {"agree": 5, "disagree": 0}, "on_each_pair's_order": {"agree": 10, "disagree": 0}, "mean_difference": -5.0, "mean_absolute_difference_as_percent_of_the_mean_size": 9.7, "mean_absolute_difference_in_changes_between_members_as_percent_of_their_mean_size": 3.5}, "PBEsol against r²SCAN+rVV10": {"on_each_member's_sign": {"agree": 5, "disagree": 0}, "on_each_pair's_order": {"agree": 10, "disagree": 0}, "mean_difference": -6.02, "mean_absolute_difference_as_percent_of_the_mean_size": 11.6, "mean_absolute_difference_in_changes_between_members_as_percent_of_their_mean_size": 7.5}}}, {"quantity": "the polarisation that reverses by the layered hexagonal structure, in μC/cm²", "methods_and_checks": ["DFT, from structures that the learned potential PET-MAD proposed. Each semilocal functional has its own relaxations, and any other method is a single point on those of r²SCAN+rVV10. The nearest checks against measurements follow, for r²SCAN+rVV10. The polarisation, against the remanent one of AlScN, AlBN, AlYN, AlGdN, GaScN and ZnMgO films: 7% off on 15 values (mark 10%); the changes are 37% off; 6 of 6 go the right way. This met our marks."], "members": [{"member": "n = 0 (Zn48O48)", "r²SCAN+rVV10": 85.4, "r²SCAN": 84.9, "PBEsol": 85.6, "LDA": 88.3}, {"member": "n = 2 (Zn46Sr2O48)", "r²SCAN+rVV10": 83.2, "r²SCAN": 82.6, "PBEsol": 83.4, "LDA": 85.9}, {"member": "n = 4 (Zn44Sr4O48)", "r²SCAN+rVV10": 80.3, "r²SCAN": 79.8, "PBEsol": 80.5, "LDA": 82.9}, {"member": "n = 8 (Zn40Sr8O48)", "r²SCAN+rVV10": 75.9, "r²SCAN": 75.5, "PBEsol": 76.2, "LDA": 78.3}, {"member": "n = 12 (Zn36Sr12O48)", "r²SCAN+rVV10": 72.0, "r²SCAN": 71.3, "PBEsol": 72.0, "LDA": 74.2}, {"member": "n = 16 (Zn32Sr16O48)", "note": "The wurtzite phase isn't kept in r²SCAN and PBEsol.", "r²SCAN+rVV10": 67.8, "LDA": 70.2}, {"member": "n = 20 (Zn28Sr20O48)", "note": "No value, as the wurtzite phase stayed polar, but distorted past our own limit of 0.40 Å rms."}, {"member": "n = 24 (Zn24Sr24O48)", "note": "No value, as the wurtzite phase stayed polar, but distorted past our own limit of 0.40 Å rms."}], "agreement": {"margin": 0.3, "all methods": {"on_each_member's_sign": {"agree": 6, "disagree": 0}, "on_each_pair's_order": {"agree": 15, "disagree": 0}}, "LDA against r²SCAN+rVV10": {"on_each_member's_sign": {"agree": 6, "disagree": 0}, "on_each_pair's_order": {"agree": 15, "disagree": 0}, "mean_difference": 2.53, "mean_absolute_difference_as_percent_of_the_mean_size": 3.3, "mean_absolute_difference_in_changes_between_members_as_percent_of_their_mean_size": 3.7}, "r²SCAN against r²SCAN+rVV10": {"on_each_member's_sign": {"agree": 5, "disagree": 0}, "on_each_pair's_order": {"agree": 10, "disagree": 0}, "mean_difference": -0.54, "mean_absolute_difference_as_percent_of_the_mean_size": 0.7, "mean_absolute_difference_in_changes_between_members_as_percent_of_their_mean_size": 2.1}, "PBEsol against r²SCAN+rVV10": {"on_each_member's_sign": {"agree": 5, "disagree": 0}, "on_each_pair's_order": {"agree": 10, "disagree": 0}, "mean_difference": 0.18, "mean_absolute_difference_as_percent_of_the_mean_size": 0.2, "mean_absolute_difference_in_changes_between_members_as_percent_of_their_mean_size": 1.8}}}]}